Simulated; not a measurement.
{"formula": "La5ZnSi2", "space_group": "I4/mcm", "property": "relaxed structure and formation energy", "method": {"name": "r²SCAN", "program": "dft", "known_error": "On alloys and other crystals with few anions or none in our tests, it missed measured formation enthalpies by 0.05 eV per atom and volumes by 1.5% on average. Its competing phases and elements may have used any of our builds. Put on one zero, their energies agreed within 0.13 meV per atom in nine of ten, but about one magnetic run in fifty ended in another state."}, "notes": ["A learned potential took the relaxation's first steps, and DFT finished it. No distortion of lower symmetry was looked for, except any that an order of spins or orbitals brings, so the crystal may be unstable against one.", "The hull is built from a list of measured and predicted phases of these elements, in the same method. Most of those were relaxed by a learned potential and then loosely by DFT, which in a few left the potential's cell as it was.", "The states at the Fermi level are averaged over about 0.1 eV.", "A label such as La1 counts that element's sites, in the structure's order.", "The formation energy is relative to double hcp La, hcp Zn and diamond Si.", "Our list of phases has no other structure of this formula, so none was compared."], "caution": "Some of these results are doubtful; see the notes after them.", "structure": {"cell": {"a": 7.987, "c": 14.512}, "sites": [["La", "4c", 0, 0, 0], ["La", "16l", 0.1802, 0.6802, 0.1446], ["Zn", "4a", 0, 0, 0.25], ["Si", "8h", 0.3889, 0.8889, 0]], "relaxed_in": "r²SCAN", "before_relaxation": {"source": "a calculated one from the Alexandria database", "space_group": "I4/mcm", "cell": {"a": 7.925, "c": 14.692}, "sites": [["La", "4c", 0, 0, 0], ["La", "16l", 0.1789, 0.6789, 0.1431], ["Zn", "4a", 0, 0, 0.25], ["Si", "8h", 0.388, 0.888, 0]]}}, "values": {"formation_energy_eV_per_atom": -0.514, "energy_above_hull_meV_per_atom": 25, "cohesive_energy_eV_per_atom": 4.32, "band_gap_eV": 0.0, "states_at_fermi_level_per_eV_per_atom": 0.75, "unenhanced_sommerfeld_coefficient_mJ_per_K2_per_mol_of_atoms": 1.78, "density_g_per_cm3": 5.86, "volume_Å3_per_atom": 28.93, "magnetic_order": "ferromagnetic", "kind_of_order_is_decided_in_this_method": false, "net_moment_μB_per_formula_unit": 0.47, "dimensions_of_bonding": 3, "is_polar": false, "nearest_neighbours_Å": {"Si–Si": 2.51, "La–Si": 3.16, "La–Zn": 3.31}, "neighbours": {"La1": "4 Si at 3.23 Å, 8 La at 3.60 Å and 2 Zn at 3.63 Å", "La2": "3 Si (1 at 3.16 and 2 at 3.18 Å), 2 Zn at 3.31 Å and 11 La (3 at 3.44 to 3.60 and 8 at 4.07 to 4.20 Å)", "Zn": "10 La (8 at 3.31 and 2 at 3.63 Å)", "Si": "1 Si at 2.51 Å and 8 La (2 at 3.16, 4 at 3.18 and 2 at 3.23 Å)"}, "lowest_mixture_of_other_formulas": [{"formula": "La5Si3", "space_group": "I4/mcm", "share_of_atoms": 0.667, "formation_energy_eV_per_atom": -0.676, "structure_is_from": "the Materials Project"}, {"formula": "La2Zn", "space_group": "I4/mmm", "share_of_atoms": 0.25, "formation_energy_eV_per_atom": -0.242, "structure_is_by_analogy": true}, {"formula": "LaZn", "space_group": "Pm-3m", "share_of_atoms": 0.083, "formation_energy_eV_per_atom": -0.329, "structure_is_from": "the Materials Project"}], "energy_above_that_mixture_meV_per_atom": 25}, "notes_on_the_results": {"notes": ["The relaxed crystal is itself among the listed phases, one from Alexandria.", "The magnetic order is undecided, since the lowest states are too close to rank with confidence. DFT often gives a metal weak moments that the real one lacks, so this one's may not be real."]}, "run_times": {"relaxation_and_ground_state": ["The learned potential PET-MAD, first guess at the structure, which DFT may not use (16 atoms): 12 s on 4 vCPUs (AMD EPYC).", "r²SCAN single point, 3 runs (16 atoms): from 18 s (5×5×5 k-mesh, light settings) to 39 s (200 k-points) on 4 vCPUs (AMD EPYC), summing to 87 s.", "r²SCAN single point, 9 runs (spin-polarised): from 18 s to 66 s (both of those: 16 atoms, 5×5×5 k-mesh, light settings) on 16 vCPUs, summing to 5.3 min.", "r²SCAN relaxation (16 atoms, 5×5×5 k-mesh, spin-polarised, 6 steps): 44 s on 16 vCPUs (AMD EPYC).", "r²SCAN single point with band energies (16 atoms, 200 k-points, bands at 61 k-points, spin-polarised): 69 s on 16 vCPUs (AMD EPYC).", "Together these used 2.0 vCPU-hours."]}}